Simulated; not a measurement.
{"formula": "MgHg2Cd2Te5", "space_group": "I-4m2", "property": "Pockels effect", "method": {"name": "r²SCAN perturbation theory for χ⁽²⁾, the Raman tensors and the Born charges, and r²SCAN+rVV10 finite displacements for the vibrations at Γ, in a clamped cell at 0 K and at low optical frequency", "program": "The DFT code, with our own scripts for combining those by Veithen, Gonze and Ghosez's formula", "known_error": "The error of these figures isn't known, since our tests against measurement counted no such run."}, "notes": ["If spin–orbit coupling, which this response leaves out, makes the real gap narrower than r²SCAN's is without it, the electrons' response is probably larger, and if it closes or inverts the gap these values don't hold.", "The remaining notes are on the crystal's structure and ground state.", "The ground state's two gaps alone don't show whether spin–orbit coupling has inverted the bands.", "Without spin–orbit coupling, a narrow gap in r²SCAN+rVV10 of a compound of Sb, Te, Hg or Tl can be too wide as well as too narrow.", "With spin–orbit coupling a gap in r²SCAN+rVV10 is usually too narrow, unless the bands are inverted, so it needn't be nearer the real one than the gap without."], "caution": "Some of these results are doubtful; see the notes after them.", "values": {"largest_r_pm_per_V": null, "largest_n3r_pm_per_V": null, "largest_n3r_over_the_permittivity_along_the_field_pm_per_V": null}, "structure": {"cell": {"a": 4.606, "c": 32.434}, "sites": [["Mg", "2a", 0, 0, 0], ["Hg", "4e", 0, 0, 0.1997], ["Cd", "4e", 0, 0, 0.401], ["Te", "2c", 0, 0.5, 0.25], ["Te", "4f", 0, 0.5, 0.0484], ["Te", "4f", 0, 0.5, 0.6491]], "relaxed_in": "r²SCAN+rVV10", "starting_structure": "a calculated one, made by putting other elements into a structure from the Materials Project or the Crystallography Open Database and relaxing it with the learned potential PET-OMat"}, "ground_state": {"method": "r²SCAN+rVV10", "program": "dft", "energy_above_hull_meV_per_atom": 4, "magnetic_order": "none"}, "notes_on_the_results": {"notes": ["This run failed a check, so its figures are only in these notes, as calculated, and aren't given as values. In r²SCAN+rVV10 the least direct gap is only 0.66 eV, under our limit of 0.7 eV, below which a response of third order depends strongly on the gap, and may not be converged.", "The electrons' response keeps r²SCAN's own gap, which is about 0.7 eV on its k-mesh, though a mesh can miss the band edges. The cell is clamped, as above its acoustic resonances, so the part that a piezoelectric strain adds is left out.", "r in pm/V, with its electrons' and its ions' parts in brackets, and x, y and z along a, b and c: r₅₁ = +9.46 (+7.87, +1.59), r₁₃ = +8.45 (+7.17, +1.29), and symmetry gives the rest.", "The largest coefficient for any polarisation of the light and direction of the field is 10.6 pm/V, for light polarised at θ = 52° from z and φ = 0° from x, and a field at θ = 60° from z and φ = 0° from x. The clamped permittivity along that field is 13.5.", "Of that coefficient, taken as positive, the electrons give +8.84 pm/V and the ions +1.74. The ions' largest parts come from the vibrations at 24 cm⁻¹ (+0.73 pm/V, with its kinetic energy 38% on Hg, 37% on Te and 23% on Cd) and 115 cm⁻¹ (+0.70 pm/V, with 67% on Te and 30% on Hg).", "The electrons' refractive index n at low frequency is 3.011 for light polarised across c and 2.874 along it. A field E changes the refractive index n by −n³rE/2.", "The product n³r reaches 274 pm/V, for about the same light and field as r.", "The ratio of n³r to the clamped permittivity along the field reaches 20.8 pm/V, for light polarised at θ = 61° from z and φ = 0° from x, and a field at θ = 43° from z and φ = 0° from x. There n is 2.976, the clamped permittivity is 12.9, and r is 10.2 pm/V, of which the electrons give +8.56 pm/V and the ions +1.64. The ions' largest parts come from the vibrations at 24 cm⁻¹ (+0.50 pm/V, with its kinetic energy 38% on Hg, 37% on Te and 23% on Cd) and 115 cm⁻¹ (+0.49 pm/V, with 67% on Te and 30% on Hg)."]}, "run_times": {"this_property": ["r²SCAN DFPT Raman tensors and χ⁽²⁾ with their ground state (10 atoms, 25 k-points, 200-point k-mesh for the density and further k-points of its own for the field's response): 12 min on 16 vCPUs (AMD EPYC).", "r²SCAN+rVV10 finite-difference Γ-point phonons with their ground state (10 atoms, 128 k-points): 2.5 min on 16 vCPUs (AMD EPYC).", "r²SCAN DFPT permittivity and Born charges with their ground state (10 atoms, 128 k-points, further k-points of its own for the field's response): 2.3 min on 4 vCPUs (AMD EPYC 9R45).", "Together these used 4.0 vCPU-hours."]}}